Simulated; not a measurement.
{"formula": "Fe14CoGe", "space_group": "Cmmm", "property": "relaxed structure and formation energy", "method": {"name": "r²SCAN", "program": "dft", "known_error": "On magnetic metals in our tests, it missed measured formation enthalpies by 0.08 eV per atom and volumes by 2% on average. Its competing phases and elements may have used one too. Put on one zero, their energies agreed within 0.13 meV per atom in nine of ten, but about one magnetic run in fifty ended in another state."}, "notes": ["A learned potential took the relaxation's first steps, and DFT finished it. No distortion of lower symmetry was looked for, except any that an order of spins or orbitals brings, so the crystal may be unstable against one.", "The hull is built from a list of measured and predicted phases of these elements, in the same method. Most of those were relaxed by a learned potential and then loosely by DFT, which in a few left the potential's cell as it was.", "In our tests the cohesive energies of 22 transition metals missed by 0.4 eV per atom on average, and a compound carries its elements' errors in proportion.", "The states at the Fermi level are averaged over about 0.1 eV.", "A label such as Fe1 counts that element's sites, in the structure's order.", "The formation energy is relative to ferromagnetic bcc Fe, ferromagnetic fcc Co (lower in r²SCAN than its usual form) and diamond Ge.", "Our list of phases has no other structure of this formula, so none was compared.", "r²SCAN puts the magnetic metals Cr, Fe and Co too low in energy beside many of their compounds, so one that has been made can seem unstable, most of all where that element is among its competing phases. In our tests, the formation energies of CoSb, Co₂P, Zr₂Co, HfCo₂, FeGe, FeSi and Cr₃Si lay about 0.1 to 0.2 eV per atom above measured ones, but those of Pt's alloys with Cr or Fe (CrPt₃, FePt, FePt₃ and Fe₃Pt) lay about as far below.", "r²SCAN can give a metal moments that are too large, or that the real one lacks, and can choose the wrong order."], "structure": {"cell": {"a": 5.793, "b": 8.069, "c": 8.069}, "sites": [["Fe", "2a", 0, 0, 0], ["Fe", "2b", 0.5, 0, 0], ["Fe", "4e", 0.25, 0.25, 0], ["Fe", "4f", 0.25, 0.25, 0.5], ["Fe", "8n", 0, 0.247, 0.2508], ["Fe", "8o", 0.2568, 0, 0.2483], ["Co", "2c", 0.5, 0, 0.5], ["Ge", "2d", 0, 0, 0.5]], "relaxed_in": "r²SCAN", "before_relaxation": {"source": "a calculated one from the Alexandria database", "space_group": "Cmmm", "cell": {"a": 5.76, "b": 8.048, "c": 8.049}, "sites": [["Fe", "2a", 0, 0, 0], ["Fe", "2b", 0.5, 0, 0], ["Fe", "4e", 0.25, 0.25, 0], ["Fe", "4f", 0.25, 0.25, 0.5], ["Fe", "8n", 0, 0.2481, 0.2504], ["Fe", "8o", 0.254, 0, 0.2473], ["Co", "2c", 0.5, 0, 0.5], ["Ge", "2d", 0, 0, 0.5]]}}, "values": {"formation_energy_eV_per_atom": -0.051, "energy_above_hull_meV_per_atom": 14, "cohesive_energy_eV_per_atom": 4.67, "band_gap_eV": 0.0, "states_at_fermi_level_per_eV_per_atom": 0.49, "unenhanced_sommerfeld_coefficient_mJ_per_K2_per_mol_of_atoms": 1.15, "density_g_per_cm3": 8.04, "volume_Å3_per_atom": 11.79, "magnetic_order": "ferromagnetic", "kind_of_order_is_decided_in_this_method": true, "net_moment_μB_per_formula_unit": 38.61, "dimensions_of_bonding": 3, "is_polar": false, "nearest_neighbours_Å": {"Fe–Fe": 2.45, "Fe–Co": 2.47, "Fe–Ge": 2.48}, "neighbours": {"Fe1, Fe2 and Fe3": "14 Fe (8 at 2.45 to 2.50 and 6 at 2.84 to 2.90 Å)", "Fe4": "10 Fe (4 at 2.48, 4 at 2.86 and 2 at 2.90 Å), 2 Co at 2.48 Å and 2 Ge at 2.48 Å", "Fe5": "12 Fe (8 at 2.48 to 2.49 and 4 at 2.84 to 2.90 Å), 1 Ge at 2.83 Å and 1 Co at 2.87 Å", "Fe6": "11 Fe (6 at 2.45 to 2.50 and 5 at 2.82 to 2.86 Å), 1 Co at 2.47 Å and 1 Ge at 2.52 Å", "Co": "12 Fe (4 at 2.47, 4 at 2.48 and 4 at 2.87 Å) and 2 Ge at 2.90 Å", "Ge": "12 Fe (4 at 2.48, 4 at 2.52 and 4 at 2.83 Å) and 2 Co at 2.90 Å"}, "lowest_mixture_of_other_formulas": [{"formula": "Fe9Ge", "space_group": "C2/m", "share_of_atoms": 0.521, "formation_energy_eV_per_atom": -0.05, "structure_is_by_analogy": true}, {"formula": "Fe4Co", "space_group": "I4/mmm", "share_of_atoms": 0.312, "formation_energy_eV_per_atom": -0.109, "structure_is_from": "Alexandria"}, {"formula": "Fe15Ge", "space_group": "Cmmm", "share_of_atoms": 0.167, "formation_energy_eV_per_atom": -0.034, "structure_is_by_analogy": true}], "energy_above_that_mixture_meV_per_atom": 14}, "notes_on_the_results": {"notes": ["The relaxed crystal is itself among the listed phases, one from Alexandria."]}, "run_times": {"relaxation_and_ground_state": ["The learned potential PET-OMat, first guess at the structure, which DFT may not use (16 atoms): 7 s on 4 vCPUs (Intel Xeon).", "r²SCAN single point, 28 runs: from 11 s (16 atoms, 48 k-points, spin-polarised) to 3.3 min (16 atoms, 1,152 k-points, spin-polarised) on 4 vCPUs, summing to 25 min.", "r²SCAN single point, 14 runs (16 atoms, spin-polarised): from 10 s (256 k-points, light settings) to 87 s (1,152 k-points) on 16 vCPUs, summing to 5.8 min.", "r²SCAN single point, 2 runs (32 atoms, 128 k-points, spin-polarised, light settings): 4 s each on one H100 GPU.", "r²SCAN relaxation, 2 runs (16 atoms, spin-polarised): 18 s (200 k-points, 2 steps) and 45 s (240 k-points, 5 steps) on 16 vCPUs (Intel Xeon).", "r²SCAN relaxation (16 atoms, 240 k-points, spin-polarised, 19 steps): 10 s on one H100 GPU.", "r²SCAN single point, 3 runs (16 atoms, 256 k-points, spin-polarised, light settings): 63 s to 4.9 min each on 16 vCPUs, summing to 9.1 min.", "r²SCAN single point, with its SCF unconverged (16 atoms, 256 k-points, spin-polarised, light settings): 8.9 min on 4 vCPUs (Intel Xeon 6975P-C).", "r²SCAN relaxation (16 atoms, 240 k-points, spin-polarised, 2 steps): 51 s on 16 vCPUs (AMD EPYC).", "r²SCAN single point with band energies (16 atoms, 1,152 k-points, bands at 193 k-points, spin-polarised): 84 s on 16 vCPUs (Intel Xeon).", "Together these used 7.1 vCPU-hours and 18 s of an H100."]}}